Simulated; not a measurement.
{"formula": "CaBiGaO5", "space_group": "C2/c", "property": "refractive index and optical absorption", "method": {"name": "r²SCAN by independent particles, moved to HSE06's gap, without excitons, local fields, phonons or spin–orbit coupling", "program": "dft", "known_error": "In our tests on 54 crystals with direct gaps over 1.2 eV, it missed the refractive index measured below the gap by 3% on average, while Abbe numbers were about a quarter too high, and absorption near the edge was often only half the measured."}, "notes": ["If p, d or f levels of Bi form a band edge, spin–orbit coupling mixes them, which can brighten a weak or forbidden transition, though not one that parity forbids, and can shrink the spread between polarisations.", "The onsets share the error of HSE06's gap. In our tests on 31 oxides and halides of Zn, Cd, Ga, In, Ge, Sn or Sb, HSE06's gap was nearly always narrower than the measured one, by 0.55 eV on average.", "The remaining notes are on the crystal's structure and ground state.", "The gap in r²SCAN is typically 20 to 30% too narrow, by our tests."], "values": {"refractive_index_at_long_wavelengths": 2.0, "electronic_permittivity": 3.98, "refractive_index_at_589_nm": 2.08, "refractive_index_at_589_nm_by_polarisation": {"at 12° from c": 2.05, "along b": 2.08, "at 36° from a": 2.1}, "birefringence_at_long_wavelengths": 0.04, "birefringence_at_589_nm": 0.052, "abbe_number": null, "onset_of_direct_absorption_at_1_per_μm_eV": 3.05, "onset_above_band_gap_eV": 0.36, "onset_of_direct_absorption_at_10_per_μm_eV": 3.55, "direct_absorption_at_589_nm_per_μm": 0, "efficiency_of_an_ideal_solar_cell_0.5_μm_thick_by_direct_absorption_percent": 3.5}, "structure": {"cell": {"a": 6.861, "b": 9.309, "c": 7.537, "beta": 114.34}, "sites": [["Ca", "4e", 0, 0.339, 0.25], ["Bi", "4a", 0, 0, 0], ["Ga", "4e", 0, 0.6855, 0.25], ["O", "4e", 0, 0.0924, 0.25], ["O", "8f", 0.1185, 0.2044, 0.6176], ["O", "8f", 0.1801, 0.4461, 0.9244]], "relaxed_in": "r²SCAN", "starting_structure": "a calculated one from the Alexandria database"}, "ground_state": {"method": "r²SCAN", "program": "dft", "energy_above_hull_meV_per_atom": 2, "magnetic_order": "none"}, "notes_on_the_results": {"notes": ["Every transition is moved up by 1.00 eV, which makes the least direct gap 2.74 eV, as in HSE06. The band gap in HSE06 is 2.69 eV, and without phonons nothing is absorbed between the two.", "The transition across r²SCAN's least direct gap, at Γ, is forbidden or nearly so: its Kane energy 2|p|²/m is under 0.01 eV. The first transition at that point whose mean Kane energy is 1 eV or more lies 0.28 eV higher.", "Direct absorption that is under 1 per μm, but can still matter in a thick piece, begins at the least direct gap of 2.74 eV.", "Some polarisation reaches 1 per μm at 3.02 eV, and at 3.30 eV all of them do, a spread of 0.28 eV. The first polarisation lies nearly perpendicular to the ab plane and the last along b, 90° apart.", "Up to 10 eV, the mean ε₂, smoothed, has peaks of 3.1 at 5.2 eV, 4.5 at 7.7 eV and 4.0 at 9.3 eV.", "The mean index rises by 0.0765 from 656 to 486 nm, for an Abbe number of 14.1, which doesn't count, since the crystal absorbs at or near those wavelengths.", "Sunlight (AM1.5G) offers 4.0 mA/cm² above the band gap of 2.69 eV, of which a film 500 nm thick on a mirror, with no reflection at its front, absorbs 1.6. With only the radiative loss of a perfect absorber with that gap, a film's efficiency would be 3.5%."]}, "run_times": {"this_property": ["HSE06 single point with band energies (16 atoms, 45 k-points, bands at 6 k-points): 29 s on 16 vCPUs (AMD EPYC).", "r²SCAN single point with independent-particle optics, 2 runs (16 atoms, 84 k-points): 23 s (1 k-point for the optics, 34 empty bands) and 11 min (58 empty bands) on 4 vCPUs (AMD EPYC).", "Together these used 52 vCPU-minutes."]}}